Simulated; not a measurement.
{"formula": "SrCoWO6", "space_group": "C2", "property": "altermagnetism and spin splitting", "method": {"name": "r²SCAN+U (U = 2.3 eV on Co and 3 eV on W)", "program": "dft", "known_error": "Its classing of a given order agreed with a second analysis for all 137 antiferromagnets in our tests, so it is as sure as the calculated order and structure."}, "notes": ["In the calculated order, spins are opposed in all of the Co–Co pairs at 5.04 Å and in none at 5.07 Å. The real crystal's pattern can be another.", "The values leave out spin–orbit coupling.", "The remaining notes are on the crystal's structure and ground state.", "The crystal's structure is within 0.1 Å of space group P312.", "In our tests on oxides, the gap in r²SCAN with a U missed measured ones by 0.5 eV on average, and was about as often too wide as too narrow.", "r²SCAN+U can choose the wrong magnetic order, or give one to a crystal that really has none.", "With a U, an order of the d orbitals can distort a crystal far more than it really does."], "caution": "The crystal's structure or ground state is in some doubt; see the notes after the results.", "values": {"is_altermagnet": false, "largest_spin_moment_within_a_sphere_μB": 0.97}, "structure": {"cell": {"a": 5.07, "b": 8.701, "c": 5.371, "beta": 90.54}, "sites": [["Sr", "2a", 0, 0, 0], ["Co", "2b", 0, 0.6697, 0.5], ["W", "2b", 0, 0.3324, 0.5], ["O", "4c", 0.114, 0.5036, 0.6977], ["O", "4c", 0.1871, 0.8057, 0.6977], ["O", "4c", 0.1957, 0.1925, 0.7009]], "relaxed_in": "r²SCAN+U (U = 2.3 eV on Co and 3 eV on W)", "starting_structure": "a calculated one from the Alexandria database"}, "ground_state": {"method": "r²SCAN+U", "program": "dft", "energy_above_hull_meV_per_atom": 130, "magnetic_order": "antiferromagnetic"}, "notes_on_the_results": {"notes": ["It isn't an altermagnet, since a translation takes one spin's atoms to the other's, which makes the two spins' bands the same at every k-point. None of the orders that were searched is one.", "The remaining notes are on the crystal's structure and ground state.", "The crystal's relaxation began in space group P312 with 9 atoms in the primitive cell, and didn't keep that symmetry."]}}